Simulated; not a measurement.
{"formula": "NbTcSi", "space_group": "P-62m", "property": "optical response and colour of a metal", "method": {"name": "r²SCAN", "program": "dft", "known_error": "In our tests on 21 metals, its reflectance near 633 nm missed the measured one by 4 percentage points in the median, but by 19 to 28 in copper, TiN and AuAl₂, and in an earlier test by 38 in VN."}, "notes": ["The spectrum is that of independent particles, without local fields or spin–orbit coupling. The free electrons' damping isn't calculated, but taken as 0.1 eV. The transitions between bands are smeared by 0.1 eV, and their lifetimes, which would smooth peaks and dips, are left out.", "A reflectance is a flat surface's at normal incidence, and the colour is that of its mirror reflection in daylight. They and ε are means over polarisations. The film is free-standing and has that mean ε, and the sunlight is AM1.5G. The sphere is far smaller than the wavelength, and a value for a range is a mean over photon energy. The dip is the lowest clear local minimum from 390 to 750 nm, and its place is only rough.", "The lowest plasmon is taken as the first energy at which ε₁ rises through zero with an ε₂ under 2, or under 5 if that zero is sharp. The strongest peak of energy loss can lie far higher. Over 8 eV ε₁ often grazes zero, so the plasmon can be many eV wide, and another zero could have counted. Its energy hasn't been tested against measurement."], "caution": "The crystal's structure or ground state is in some doubt; see the notes after the results.", "structure": {"cell": {"a": 6.826, "c": 3.289}, "sites": [["Nb", "3f", 0.4024, 0, 0], ["Tc", "3g", 0.7423, 0, 0.5], ["Si", "1a", 0, 0, 0], ["Si", "2d", "1/3", "2/3", 0.5]], "relaxed_in": "r²SCAN", "starting_structure": "a calculated one from the Open Quantum Materials Database"}, "values": {"unscreened_plasma_energy_of_free_electrons_eV": 2.76, "least_unscreened_plasma_energy_over_polarisations_eV": 2.18, "polarisation_of_plasmon_and_onset": "along c", "lowest_plasmon_eV": 21.99, "interband_onset_eV": null, "reflectance_percent": {"450 nm": 58, "550 nm": 58, "633 nm": 56, "650 nm": 55}, "permittivity_at_633_nm": {"ε1": 21, "ε2": 31}, "dip_in_reflectance": {"wavelength_nm": 510, "reflectance_percent": 53}, "interband_ε2": {"0.5 eV": 55, "0.75 eV": 43, "1 eV": 31, "1.25 eV": 19, "1.5 eV": 17, "2 eV": 32, "3 eV": 29, "5 eV": 11}, "colour_CIELAB": {"L*": 80, "a*": 2, "b*": 0, "C*": 2}, "sunlight_absorbed_by_an_opaque_piece_percent": 44, "daylight_through_a_10_nm_film_percent": 14, "width_of_hyperbolic_range_eV": 0.0, "absorption_of_a_small_sphere_in_water_um2_per_um3": {"400 to 700 nm": 7.2, "700 to 1350 nm": 4.0}, "mean_interband_ε2_from_800_to_2500_nm": 30}, "ground_state": {"method": "r²SCAN", "program": "dft", "energy_above_hull_meV_per_atom": 0, "magnetic_order": "none"}, "notes_on_the_results": {"notes": ["The free electrons' plasma energy is 2.76 eV (2.2 across c and 3.7 along c). The plasmon is given for light polarised along c, where the crystal conducts best. That polarisation's ε₁ first rises through zero at 1.28 eV, but with an ε₂ of 18 that is too damped to count as a plasmon. The lowest zero that is sharp, or has little loss, is the plasmon at 21.99 eV.", "Up to 8 eV, the mean ε₂ of the transitions between bands has a local peak of 33 at 2.1 eV. For light polarised along c, the ε₂ of the transitions between bands is already over 1 at 0.3 eV, the lowest energy that is looked at, so no onset is given. A clear window, in which it stays under 1 just above the plasmon, is looked for only where the plasmon lies under 5 eV.", "At 633 nm, depending on the polarisation, it reflects 59% across c and 50% along c, a contrast of 9 points.", "Between 0.5 and 5 eV, a small sphere of it in water absorbs with its most prominent peak at 1.39 eV, where its cross-section for each volume is 4.7 μm² per μm³ and ε is 3.2 + 15i for the polarisation that absorbs most. By 5 eV that cross-section has risen further, to 47. The sphere's plasmon needs ε₁ near −3.5 and a small ε₂.", "From 0.3 eV, the lowest energy that is looked at, to 1.27 eV, ε₁ is negative for one polarisation and positive for another. But to count as hyperbolic it has to be larger in size than ε₂ in both, and no such range is 0.05 eV wide. Within that stretch it comes nearest at 0.60 eV, where ε is 28 + 46i across c and −49 + 49i along c.", "The remaining notes are on the crystal's structure and ground state.", "Learned potentials relaxed some other structures of this formula and put them higher, and DFT didn't calculate them, so one may still be lower."]}, "run_times": {"this_property": ["r²SCAN single point with independent-particle optics (9 atoms, 637 k-points, 121 bands, k·p interpolation between the k-points): 1.8 min on 4 vCPUs (Intel Xeon)."]}}